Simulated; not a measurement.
{"formula": "Rb3NaCd2F9", "space_group": "P-3m1", "property": "magnetocrystalline anisotropy and orbital moments", "method": {"name": "r²SCAN with spin–orbit coupling, by second variation with a local stand-in for r²SCAN's exchange–correlation kernel in the spins' response", "program": "dft", "known_error": "On 20 ferromagnetic metals in our tests, given their measured structures and orders, it had the measured easy direction for 15 and the anisotropy constant within a factor of two for 10, but another order can reverse its sign."}, "notes": ["These values belong to the calculated collinear order, which may well not be the real one, and another order would have others.", "The finest k-mesh has 1,152 points, with 141 empty bands and a smearing of 0.1 eV.", "An element's sites are numbered as they come in the structure.", "The remaining notes are on the crystal's structure and ground state.", "Without a U, r²SCAN can turn an insulating oxide or halide with moments into a metal.", "r²SCAN can give a metal moments that are too large, or that the real one lacks, and can choose the wrong order."], "caution": "The crystal's structure or ground state is in some doubt; see the notes after the results.", "structure": {"cell": {"a": 6.16, "c": 7.585}, "sites": [["Rb", "1a", 0, 0, 0], ["Rb", "2d", "1/3", "2/3", 0.3494], ["Na", "1b", 0, 0, 0.5], ["Cd", "2d", "1/3", "2/3", 0.8325], ["F", "3e", 0.5, 0, 0], ["F", "6i", 0.1682, 0.8318, 0.6745]], "relaxed_in": "r²SCAN", "starting_structure": "a calculated one from the Alexandria database"}, "values": {"anisotropy_constant_MJ_per_m3": null}, "ground_state": {"method": "r²SCAN", "program": "dft", "energy_above_hull_meV_per_atom": 0, "magnetic_order": "ferromagnetic", "kind_of_order_is_decided_in_this_method": false}, "notes_on_the_results": {"notes": ["None of the figures below is given as a value, since it is an oxide or a halide that comes out as a metal, which is often false and then spoils the anisotropy.", "Spin–orbit coupling is added to the collinear state by second variation. In r²SCAN the spin moments within atomic spheres are Cd 0.12, F1 0.10, F2 0.09 μB.", "The easy axis comes out as c. Spins at right angles to it, along a, cost 0.0001 meV per magnetic atom more, so K = 0.0002 MJ/m³, to within about 0.0001 from the k-points and their smearing.", "Orbital moments within atomic spheres, in second variation, with the spins along c and then along a, and positive where parallel to the atom's spin: Cd 0.016 and 0.016 μB.", "The remaining notes are on the crystal's structure and ground state.", "The magnetic order is undecided, since a rougher run with opposed spins, which are slight within the atomic spheres, ended near or below parallel spins and wasn't followed up.", "The ground state's Fermi level lies about 0.2 eV below a gap of about 5.1 eV, with 1 hole between them for every 15 atoms."]}, "run_times": {"this_property": ["r²SCAN single point with force-theorem magnetic anisotropy, 2 runs (15 atoms, 144 k-points, spin-polarised): 32 s and 2.1 min (1,152-point k-mesh for the non-self-consistent bands) on 16 vCPUs (Intel Xeon).", "pymatgen, Ewald sums of magnetic dipoles: 1 s on 4 vCPUs (AMD EPYC).", "Together these used 43 vCPU-minutes."]}}